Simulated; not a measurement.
{"material": "amorphous In₆₆Hf₂₈Zn₆ oxide", "nominal_atomic_percent": {"Hf": 10.73, "In": 25.29, "O": 61.69, "Zn": 2.3}, "how_its_cells_were_made": "The learned potential PET-MAD-S 1.6 cooled 6 melts of about 103 atoms (starting temperature 3900 to 4500 K) at 97 to 260 K/ps, with its pressure corrected to DFT's, to 45% of their starting temperature, and then to 300 K in a few ps. VASP, in r²SCAN+rVV10 without spin, then relaxed each glass's atoms and volume at 0 K. Springs kept the hot anions from pairing. So fast a quench leaves more disorder than a real glass has, and the composition may really crystallise or unmix.", "cell": "Number 3 of 6. One cell's values scatter about the glass's.", "atoms_in_the_cell": {"Hf": 11, "In": 26, "O": 64, "Zn": 3}, "structure": {"method": "A learned potential's quench, last relaxed in r²SCAN+rVV10 by our DFT code.", "cubic_cell_side_angstrom": 11.067, "positions_angstrom": {"Hf": [[10.11, 10.36, 10.8], [0.12, 2.47, 10.15], [8.68, 4.42, 9.26], [0.16, 8.52, 5.46], [2.05, 0.33, 5.34], [7.01, 2.38, 3.75], [1.22, 5.86, 3.75], [2.59, 5.74, 9.46], [9.11, 11.0, 3.81], [9.01, 4.97, 3.53], [7.19, 8.54, 4.94]], "In": [[2.59, 9.04, 7.85], [2.32, 0.29, 10.35], [1.87, 8.53, 0.76], [7.94, 1.92, 6.98], [10.19, 7.91, 1.95], [0.27, 3.96, 6.74], [3.1, 5.96, 6.31], [3.43, 3.19, 4.13], [8.57, 9.47, 7.41], [3.59, 8.61, 4.21], [10.47, 7.36, 9.09], [5.95, 5.79, 4.01], [2.93, 3.18, 0.6], [10.86, 5.12, 0.79], [3.89, 5.94, 1.61], [6.4, 11.02, 9.67], [5.16, 0.33, 6.31], [4.15, 0.33, 2.48], [5.9, 7.22, 8.39], [7.3, 10.08, 1.45], [2.95, 2.54, 7.65], [0.74, 1.12, 2.17], [7.37, 6.33, 0.52], [8.3, 2.18, 0.71], [4.73, 8.86, 0.08], [8.79, 6.01, 6.48]], "O": [[1.84, 4.37, 5.02], [2.07, 4.59, 7.73], [1.03, 1.86, 6.59], [3.37, 1.21, 0.79], [8.24, 3.5, 2.39], [7.26, 9.84, 3.5], [9.28, 9.43, 5.1], [9.67, 3.65, 10.91], [3.07, 6.71, 3.45], [2.93, 9.49, 9.95], [9.46, 9.86, 1.83], [5.9, 5.62, 1.93], [6.63, 8.21, 0.77], [3.53, 1.89, 5.76], [4.14, 6.22, 8.25], [10.02, 7.88, 7.02], [10.06, 5.45, 8.05], [1.52, 7.35, 8.82], [4.0, 4.64, 10.73], [10.94, 8.41, 11.04], [3.24, 10.98, 7.21], [5.65, 9.08, 9.23], [10.89, 4.64, 2.83], [11.01, 0.41, 3.95], [9.11, 0.38, 7.57], [2.38, 1.32, 3.48], [10.13, 2.93, 8.45], [7.34, 7.45, 6.97], [2.18, 2.23, 9.58], [1.7, 9.52, 4.46], [6.8, 5.7, 9.62], [1.04, 10.53, 0.86], [5.53, 10.81, 0.56], [1.01, 6.72, 1.66], [3.64, 8.05, 6.35], [10.19, 1.23, 0.56], [4.16, 10.65, 4.53], [1.25, 6.83, 5.65], [3.58, 9.27, 1.94], [8.13, 0.07, 10.78], [3.36, 7.14, 0.0], [0.96, 2.8, 0.99], [8.04, 6.67, 4.51], [2.91, 4.29, 2.4], [7.25, 3.08, 10.21], [0.83, 10.03, 6.79], [1.09, 4.65, 10.28], [4.62, 4.82, 5.32], [0.27, 0.39, 9.51], [8.91, 6.28, 1.93], [6.23, 1.03, 8.04], [6.73, 9.91, 6.34], [8.54, 1.48, 4.88], [10.74, 7.35, 3.84], [7.24, 4.25, 4.54], [4.73, 3.42, 8.12], [9.26, 9.15, 9.34], [5.52, 7.78, 4.25], [9.3, 6.11, 10.42], [7.8, 0.97, 2.39], [7.69, 4.03, 7.4], [9.99, 4.72, 5.33], [6.22, 2.08, 5.66], [5.13, 2.18, 3.06]], "Zn": [[5.59, 3.98, 9.7], [5.79, 3.79, 6.59], [10.99, 0.58, 7.56]]}}, "density": {"method": "The volume that VASP's r²SCAN+rVV10 gave after the learned potential's quench.", "known_error": "It was 4% from the measured density (root mean square) in 45 oxide glasses and dense films.", "g_per_cm3": 7.56}, "thermal_conductivity": {"method": "Calculated by the harmonic theory of Allen and Feldman, in r²SCAN+rVV10 without spin, by our plane-wave PAW DFT code. That relaxed the cell's atoms again at its volume, to 0.003 eV/Å, and found its force constants by perturbation theory, at 500 eV and Γ. They were interpolated to 4×4×4 wavevectors, with the long-ranged forces of the Born charges. A mode's diffusivity sums its couplings to the others by the heat flux, and we gave that sum's delta function a Gaussian's standard deviation of 0.97 meV, which is four spacings of the lower half of the modes. The modes have Bose–Einstein statistics, and the structure is frozen at every temperature. Anharmonicity, the long free paths of sound waves, any electrons' heat and a film's interfaces are left out.", "known_error": "It usually reads low, and it failed its check on films. For about 55 bulk oxide glasses at room temperature, it gave a median 0.8 of the measured value, and 0.65 to 1.1 for eight in ten. About a quarter of those were measured as diffusivities, which we multiplied by our own heat capacities. For 19 oxide and nitride films the median was 0.8 too, but that range was 0.5 to 1.6, and it predicted the changes between one laboratory's films no better than assuming none. In–Zn and In–Ga–Zn oxides read 0.45 to 0.75, and no oxide of Hf or Zr could be checked. Other temperatures are nearly unchecked, and the cold values can be much lower still, as Si₃N₄'s was at 100 K.", "at_300_k_w_per_m_k": 0.774, "along_x_y_and_z_at_300_k_w_per_m_k": [0.778, 0.78, 0.765], "by_temperature_w_per_m_k": {"100 K": 0.422, "150 K": 0.56, "200 K": 0.658, "250 K": 0.727, "300 K": 0.774, "400 K": 0.831, "500 K": 0.863, "600 K": 0.881}}, "dielectric_response": {"method": "Perturbation theory in r²SCAN+rVV10 by our DFT code, on a shifted 2×2×2 mesh, with the ions' part from the harmonic modes at Γ. One soft mode can dominate that part in a cell.", "known_error": "These weren't themselves checked against measurements. In 356 oxide cells both constants were a median 2% above those of a method in VASP, whose static constant erred by about 25% against measured oxides. That one was 1.6 to 1.8 times too high for five of nine films with much La or Zr, and only 0.4 to 0.6 of the four highest measured constants, those of Nb₂O₅, SrTa₂O₆, LaLuO₃ and a bismuth borate.", "electronic_dielectric_constant": 4.4, "static_dielectric_constant": 16.1, "mean_born_charges_e": {"Hf": 4.78, "In": 3.29, "O": -2.26, "Zn": 2.21}}, "notes_on_the_results": {"remarks": ["1 of the 6 melts showed Bragg peaks at first, and ended amorphous only when cooled again, faster."]}, "run_times": ["r²SCAN+rVV10 relaxation, perturbation theory with a field and Allen–Feldman sums in our DFT code (104 atoms): 780 s on 16 vCPUs (AMD EPYC)."]}